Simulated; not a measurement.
{"formula": "Ti8O15", "space_group": "P1", "property": "Bader charges", "method": {"name": "r²SCAN+U (U = 1.4 eV on Ti), with Bader's analysis of the density", "program": "our DFT code", "known_error": "In our tests on over 100 crystals, our DFT code's and VASP's mean charges of an element differed by 0.01 e in the median, and by about 0.3 e at most, in perchlorates, where our DFT code's match a calculation with all the electrons."}, "notes": ["Sites are numbered by element in the order of the structure's list, and are given only where an element's atoms differ by 0.05 e or more.", "A Bader charge is not an oxidation state: in a salt it's usually smaller, and in an alloy it also counts how the atoms share the space.", "Our own script averages the atoms' charges, and gives any maximum of the density on a bond between two like atoms of a non-metal or metalloid to those atoms.", "The remaining notes are on the crystal's structure and ground state.", "r²SCAN+U can choose the wrong magnetic order, or give one to a crystal that really has none.", "A U can give moments to a compound with one d electron that really has none, as it does the metal SrVO₃, and VO₂, whose ions really pair.", "With a U, an order of the d orbitals can distort a crystal far more than it really does."], "caution": "The crystal's structure or ground state is in some doubt; see the notes after the results.", "values": {"mean_charges_e": {"Ti": 2.32, "O": -1.24}, "charges_of_unlike_sites_e": {"Ti1": 2.17, "Ti2": 2.39, "Ti3": 2.39, "Ti4": 2.42, "Ti5": 2.09, "Ti6": 2.35, "Ti7": 2.41, "Ti8": 2.39, "Ti9": 2.42, "Ti10": 2.4, "Ti11": 2.34, "Ti12": 2.33, "Ti13": 2.42, "Ti14": 2.17, "Ti15": 2.39, "Ti16": 2.12, "O1": -1.24, "O2": -1.3, "O3": -1.21, "O4": -1.22, "O5": -1.21, "O6": -1.23, "O7": -1.24, "O8": -1.22, "O9": -1.22, "O10": -1.21, "O11": -1.25, "O12": -1.23, "O13": -1.21, "O14": -1.22, "O15": -1.22, "O16": -1.24, "O17": -1.23, "O18": -1.21, "O19": -1.22, "O20": -1.29, "O21": -1.21, "O22": -1.24, "O23": -1.21, "O24": -1.33, "O25": -1.3, "O26": -1.23, "O27": -1.22, "O28": -1.32, "O29": -1.3, "O30": -1.22}, "mean_basin_volumes_Å3": {"Ti": 7.2, "O": 12.5}}, "structure": {"cell": {"a": 5.552, "b": 7.137, "c": 13.462, "alpha": 100.9, "beta": 96.44, "gamma": 108.39}, "sites": [["Ti", "1a", 0, 0, 0], ["Ti", "1a", 0.0015, 0.4931, 0.9955], ["Ti", "1a", 0.0241, 0.128, 0.6143], ["Ti", "1a", 0.0391, 0.632, 0.6126], ["Ti", "1a", 0.087, 0.2581, 0.2276], ["Ti", "1a", 0.0903, 0.7544, 0.2246], ["Ti", "1a", 0.3439, 0.2128, 0.8686], ["Ti", "1a", 0.3518, 0.7226, 0.8676], ["Ti", "1a", 0.3688, 0.3347, 0.4853], ["Ti", "1a", 0.3853, 0.846, 0.4844], ["Ti", "1a", 0.6289, 0.3081, 0.1317], ["Ti", "1a", 0.6385, 0.8076, 0.1267], ["Ti", "1a", 0.6861, 0.4284, 0.7415], ["Ti", "1a", 0.6932, 0.9263, 0.743], ["Ti", "1a", 0.7183, 0.5571, 0.3597], ["Ti", "1a", 0.7216, 0.0554, 0.3549], ["O", "1a", 0.012, 0.1737, 0.4696], ["O", "1a", 0.0504, 0.4799, 0.1498], ["O", "1a", 0.0674, 0.1035, 0.7526], ["O", "1a", 0.078, 0.7028, 0.3551], ["O", "1a", 0.1013, 0.2699, 0.9566], ["O", "1a", 0.1277, 0.8872, 0.5681], ["O", "1a", 0.2629, 0.9638, 0.9147], ["O", "1a", 0.2751, 0.5843, 0.5241], ["O", "1a", 0.2915, 0.1724, 0.1242], ["O", "1a", 0.3176, 0.7456, 0.7308], ["O", "1a", 0.355, 0.3794, 0.3419], ["O", "1a", 0.371, 0.6821, 0.0173], ["O", "1a", 0.3942, 0.308, 0.6234], ["O", "1a", 0.4351, 0.8842, 0.2261], ["O", "1a", 0.4497, 0.4758, 0.8315], ["O", "1a", 0.4509, 0.093, 0.4377], ["O", "1a", 0.596, 0.1724, 0.7863], ["O", "1a", 0.6177, 0.7848, 0.3957], ["O", "1a", 0.6445, 0.35, 0.9974], ["O", "1a", 0.6639, 0.5845, 0.2007], ["O", "1a", 0.6695, 0.9621, 0.5964], ["O", "1a", 0.7087, 0.8839, 0.8898], ["O", "1a", 0.7396, 0.5051, 0.4898], ["O", "1a", 0.7675, 0.2995, 0.2804], ["O", "1a", 0.77, 0.0803, 0.1007], ["O", "1a", 0.7911, 0.6814, 0.6998], ["O", "1a", 0.9286, 0.3742, 0.6543], ["O", "1a", 0.9406, 0.7604, 0.0723], ["O", "1a", 0.9495, 0.9718, 0.255], ["O", "1a", 0.9831, 0.5527, 0.8659]], "relaxed_in": "r²SCAN+U (U = 1.4 eV on Ti)", "starting_structure": "a measured one from the Crystallography Open Database"}, "ground_state": {"method": "r²SCAN+U", "program": "our DFT code", "energy_above_hull_meV_per_atom": 4, "magnetic_order": "ferrimagnetic", "kind_of_order_is_decided_in_this_method": false}, "notes_on_the_results": {"notes": ["The remaining notes are on the crystal's structure and ground state.", "The crystal's relaxation began in space group P-1 with 46 atoms in the primitive cell, and didn't keep that symmetry.", "The magnetic order is undecided, since the runs disagree on how the lowest states rank.", "Against the structure on which the magnetic orders were first compared, the lowest one's relaxation shifts atoms by up to 0.06 Å."]}, "run_times": {"this_property": ["Our DFT code, r²SCAN+U single point with Bader charges (46 atoms, 224 k-points, spin-polarised): 5.3 min on 32 vCPUs (AMD EPYC)."]}}